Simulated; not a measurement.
{"series": "Core levels after adsorption of the compounds MCl4 on hydroxylated monoclinic HfO₂(001), with 7.6 bridging OH per nm²", "what_changes": "the central atom M", "about": "These values are gathered from the members' own records, and the series may have further members that aren't given here. A pair of members is compared in the methods that have both. The methods disagree on it if two put it in opposite orders, each by more than any stated margin, and it's otherwise too close to tell if one is within that margin. Signs are counted likewise. A percentage is null where the mean size is within the margin. Agreement between methods doesn't show that they're right.", "quantities": [{"quantity": "shift of the named atom's line from the free molecule's, in eV", "methods_and_checks": ["Plane-wave PAW DFT in VASP 6.6.1, as the difference of total energies with and without a core hole, corrected on a surface for the hole's periodic images. Each functional takes the same structure, which r²SCAN+rVV10 in our DFT code relaxed, mostly from a learned potential's proposal. Each element's binding energies are tied to one measured line, so the functionals' agreement on their size shows little, and it's their changes between members that test them. The runs have a frozen core, and on our test molecules r²SCAN's 2p shifts of Al, Si, P and S were on average 6 to 7% larger than all-electron PySCF's, by up to 0.6 eV, and some metals' were off by as large a share or more. A small shift whose initial- and final-state parts nearly cancel can be off by a larger one. A member with unlike atoms of an element gives the sort that its note names. Unless the quantity names an element, that atom can be of another element from one member to the next, as the one that binds comes first. Outside metals each face has its own zero, its vacuum level, so a change of binding energy between faces includes that of their potentials, and spectra wouldn't show it as it stands. Members can differ in their site and coverage, and their own records have the known errors."], "members": [{"member": "SiCl4", "note": "2p3/2 of Si in SiCl4, bonded to 4 Cl, and to O of the surface; counted from free SiCl4's Si bonded to 4 Cl; its sort is unchecked against measurements", "r²SCAN": -1.59, "HSE06": -1.53, "PBEsol": -1.63}, {"member": "HfCl4", "note": "4f7/2 of Hf in HfCl4, bonded to 4 Cl, and to 3 O of the surface; counted from free HfCl4's Hf bonded to 4 Cl; its own record has a doubt; its sort is unchecked against measurements", "r²SCAN": -2.3, "HSE06": -2.28, "PBEsol": -2.36}], "agreement": {"margin": 0.1, "all methods": {"on_each_member's_sign": {"agree": 2, "disagree": 0}, "on_each_pair's_order": {"agree": 1, "disagree": 0}}, "HSE06 against r²SCAN": {"on_each_member's_sign": {"agree": 2, "disagree": 0}, "on_each_pair's_order": {"agree": 1, "disagree": 0}, "mean_difference": 0.04, "mean_absolute_difference_as_percent_of_the_mean_size": 2.1, "mean_absolute_difference_in_changes_between_members_as_percent_of_their_mean_size": 5.6}, "PBEsol against r²SCAN": {"on_each_member's_sign": {"agree": 2, "disagree": 0}, "on_each_pair's_order": {"agree": 1, "disagree": 0}, "mean_difference": -0.05, "mean_absolute_difference_as_percent_of_the_mean_size": 2.6, "mean_absolute_difference_in_changes_between_members_as_percent_of_their_mean_size": 2.8}}}, {"quantity": "Cl 2p3/2 binding energy from the clean face's vacuum level, in eV", "methods_and_checks": ["Plane-wave PAW DFT in VASP 6.6.1, as the difference of total energies with and without a core hole, corrected on a surface for the hole's periodic images. Each functional takes the same structure, which r²SCAN+rVV10 in our DFT code relaxed, mostly from a learned potential's proposal. Each element's binding energies are tied to one measured line, so the functionals' agreement on their size shows little, and it's their changes between members that test them. The runs have a frozen core, and on our test molecules r²SCAN's 2p shifts of Al, Si, P and S were on average 6 to 7% larger than all-electron PySCF's, by up to 0.6 eV, and some metals' were off by as large a share or more. A small shift whose initial- and final-state parts nearly cancel can be off by a larger one. A member with unlike atoms of an element gives the sort that its note names. Unless the quantity names an element, that atom can be of another element from one member to the next, as the one that binds comes first. Outside metals each face has its own zero, its vacuum level, so a change of binding energy between faces includes that of their potentials, and spectra wouldn't show it as it stands. Members can differ in their site and coverage, and their own records have the known errors."], "members": [{"member": "SiCl4", "note": "2p3/2 of Cl in SiCl4, bonded to Si, and to Hf of the surface; its sort is unchecked against measurements", "r²SCAN": 203.93, "HSE06": 203.94, "PBEsol": 203.96}, {"member": "HfCl4", "note": "2p3/2 of Cl in HfCl4, bonded to Hf, and to Hf of the surface; the mean of 1 at 203.32 and 1 at 203.88 in r²SCAN; its own record has a doubt; its sort is unchecked against measurements", "r²SCAN": 203.6, "HSE06": 203.63, "PBEsol": 203.63}], "agreement": {"margin": 0.1, "all methods": {"on_each_member's_sign": {"agree": 2, "disagree": 0}, "on_each_pair's_order": {"agree": 1, "disagree": 0}}, "HSE06 against r²SCAN": {"on_each_member's_sign": {"agree": 2, "disagree": 0}, "on_each_pair's_order": {"agree": 1, "disagree": 0}, "mean_difference": 0.02, "mean_absolute_difference_as_percent_of_the_mean_size": 0.0, "mean_absolute_difference_in_changes_between_members_as_percent_of_their_mean_size": 6.1}, "PBEsol against r²SCAN": {"on_each_member's_sign": {"agree": 2, "disagree": 0}, "on_each_pair's_order": {"agree": 1, "disagree": 0}, "mean_difference": 0.03, "mean_absolute_difference_as_percent_of_the_mean_size": 0.0, "mean_absolute_difference_in_changes_between_members_as_percent_of_their_mean_size": 0.0}}}, {"quantity": "shift from the substrate's own line, of a surface atom that the species has changed, in eV", "methods_and_checks": ["Plane-wave PAW DFT in VASP 6.6.1, as the difference of total energies with and without a core hole, corrected on a surface for the hole's periodic images. Each functional takes the same structure, which r²SCAN+rVV10 in our DFT code relaxed, mostly from a learned potential's proposal. Each element's binding energies are tied to one measured line, so the functionals' agreement on their size shows little, and it's their changes between members that test them. The runs have a frozen core, and on our test molecules r²SCAN's 2p shifts of Al, Si, P and S were on average 6 to 7% larger than all-electron PySCF's, by up to 0.6 eV, and some metals' were off by as large a share or more. A small shift whose initial- and final-state parts nearly cancel can be off by a larger one. A member with unlike atoms of an element gives the sort that its note names. Unless the quantity names an element, that atom can be of another element from one member to the next, as the one that binds comes first. Outside metals each face has its own zero, its vacuum level, so a change of binding energy between faces includes that of their potentials, and spectra wouldn't show it as it stands. Members can differ in their site and coverage, and their own records have the known errors."], "members": [{"member": "SiCl4", "note": "4f7/2 of surface Hf bonded to 6 O, and to Cl of the species; the mean of 1 at 0.01 and 1 at 0.49 in r²SCAN; its sort is unchecked against measurements", "r²SCAN": 0.25, "HSE06": 0.27, "PBEsol": 0.23}, {"member": "HfCl4", "note": "4f7/2 of surface Hf bonded to 6 O, and to Cl of the species; its own record has a doubt; its sort is unchecked against measurements", "r²SCAN": -0.05, "HSE06": -0.05, "PBEsol": -0.05}], "agreement": {"margin": 0.1, "all methods": {"on_each_member's_sign": {"agree": 1, "disagree": 0, "too_close_to_tell": 1}, "on_each_pair's_order": {"agree": 1, "disagree": 0}}, "HSE06 against r²SCAN": {"on_each_member's_sign": {"agree": 1, "disagree": 0, "too_close_to_tell": 1}, "on_each_pair's_order": {"agree": 1, "disagree": 0}, "mean_difference": 0.01, "mean_absolute_difference_as_percent_of_the_mean_size": 6.7, "mean_absolute_difference_in_changes_between_members_as_percent_of_their_mean_size": 6.7}, "PBEsol against r²SCAN": {"on_each_member's_sign": {"agree": 1, "disagree": 0, "too_close_to_tell": 1}, "on_each_pair's_order": {"agree": 1, "disagree": 0}, "mean_difference": -0.01, "mean_absolute_difference_as_percent_of_the_mean_size": 6.7, "mean_absolute_difference_in_changes_between_members_as_percent_of_their_mean_size": 6.7}}}]}